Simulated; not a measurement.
{"formula": "C14H13ClO4", "space_group": "P-1", "property": "relaxed structure and formation energy", "method": {"name": "r²SCAN+rVV10", "program": "dft", "known_error": "On molecular and organic crystals with hydrogen in our tests, none with a Hubbard U, it put 14 formation energies 0.1 eV per atom below their measured enthalpies, and made volumes 5% too small, on average. Its competing phases and elements may have used any of our builds. Put on one zero, their energies agreed within 0.13 meV per atom in nine of ten, but about one magnetic run in fifty ended in another state."}, "notes": ["The hull is built from a list of measured and predicted phases of these elements, in the same method. Most of those were relaxed by a learned potential and then loosely by DFT, which in a few left the potential's cell as it was.", "The formation energy leaves out zero-point energy, which matters with so much hydrogen.", "The cohesive energy is relative to free atoms, and not to free molecules.", "An organic compound can lie far above the hull and still keep, since its bonds change only over high barriers.", "The groups are judged by their atoms' distances, and leave out bonds to metals.", "A label such as C1 counts that element's sites, in the structure's order.", "The formation energy is relative to graphite, H₂ molecules, O₂ molecules and Cl₂ molecules.", "Our list of phases has no other structure of this formula, so none was compared.", "In a crystal of molecules, the gap in r²SCAN+rVV10 was typically 35 to 45% narrower than by G₀W₀ in our tests."], "values": {"formation_energy_eV_per_atom": -0.278, "energy_above_hull_meV_per_atom": 219, "cohesive_energy_eV_per_atom": 5.0, "band_gap_eV": 2.97, "gap_is_direct": false, "least_direct_gap_eV": 3.02, "density_g_per_cm3": 1.53, "volume_Å3_per_atom": 9.55, "magnetic_order": "none", "covalent_groups_of_non_metals_per_formula_unit": {"C14H13ClO4": 1}, "dimensions_of_bonding": 0, "is_polar": false, "nearest_neighbours_Å": {"C–H": 1.08, "C–O": 1.21, "C–C": 1.36, "C–Cl": 1.74}, "neighbours": {"C1, C5, C6 and C8": "1 H at 1.08 Å and 2 C at 1.39 to 1.40 Å (C–C–C 119 to 121°)", "C2, C9 and C13": "3 H at 1.08 to 1.10 Å and 1 C at 1.49 to 1.51 Å", "C3, C7 and C12": "3 C at 1.36 to 1.49 Å", "C4": "2 C at 1.39 and 1.40 Å (122° apart) and 1 Cl at 1.74 Å", "C10 and C14": "2 O at 1.21 to 1.35 Å (118 to 119° apart) and 1 C at 1.48 Å", "C11": "2 O at 1.44 Å and 2 C at 1.50 and 1.51 Å", "H1, H2, H3, H4, H5, H6, H7, H8, H9, H10, H11, H12 and H13": "1 C at 1.08 to 1.10 Å", "O1 and O4": "1 C at 1.21 Å", "O2 and O3": "2 C at 1.34 to 1.44 Å (120° apart)", "Cl": "1 C at 1.74 Å"}, "lowest_mixture_of_other_formulas": [{"formula": "(H3O)Cl·3H2O", "space_group": "P2_1", "share_of_atoms": 0.438, "formation_energy_eV_per_atom": -1.045, "structure_is_by_analogy": true}, {"formula": "C", "share_of_atoms": 0.406}, {"formula": "CH4", "space_group": "I-43m", "share_of_atoms": 0.156, "formation_energy_eV_per_atom": -0.258, "structure_is_from": "the Materials Project"}], "energy_above_that_mixture_meV_per_atom": 219}, "structure": {"cell": {"a": 6.793, "b": 7.276, "c": 12.927, "alpha": 80.6, "beta": 76.17, "gamma": 84.78}, "sites": [["C", "2i", 0.0427, 0.0302, 0.12], ["C", "2i", 0.0528, 0.8434, 0.3862], ["C", "2i", 0.0888, 0.329, 0.1678], ["C", "2i", 0.1146, 0.6682, 0.7764], ["C", "2i", 0.1605, 0.9616, 0.8265], ["C", "2i", 0.1656, 0.1741, 0.1165], ["C", "2i", 0.2152, 0.4932, 0.146], ["C", "2i", 0.2397, 0.811, 0.7733], ["C", "2i", 0.2465, 0.5801, 0.0309], ["C", "2i", 0.2518, 0.4591, 0.3345], ["C", "2i", 0.264, 0.7603, 0.3872], ["C", "2i", 0.2832, 0.5595, 0.2228], ["C", "2i", 0.3553, 0.825, 0.4692], ["C", "2i", 0.4005, 0.729, 0.1995], ["H", "2i", -0.0055, 0.7943, 0.3247], ["H", "2i", 0.0475, 0.1967, 0.5352], ["H", "2i", 0.0582, 0.9949, 0.3686], ["H", "2i", 0.1056, 0.9134, 0.0782], ["H", "2i", 0.0976, 0.6217, 0.0129], ["H", "2i", 0.259, 0.0701, 0.8271], ["H", "2i", 0.2565, 0.7924, 0.5488], ["H", "2i", 0.3224, 0.1676, 0.0723], ["H", "2i", 0.312, 0.4731, 0.9798], ["H", "2i", 0.3416, 0.6984, 0.0097], ["H", "2i", 0.3674, 0.9756, 0.4498], ["H", "2i", 0.3981, 0.8022, 0.7313], ["H", "2i", 0.5049, 0.7559, 0.469], ["O", "2i", 0.2295, 0.2931, 0.359], ["O", "2i", 0.2639, 0.5595, 0.4112], ["O", "2i", 0.4006, 0.814, 0.2844], ["O", "2i", 0.4972, 0.2086, 0.8875], ["Cl", "2i", 0.2211, 0.4776, 0.713]], "relaxed_in": "r²SCAN+rVV10", "before_relaxation": {"source": "a measured one from the Crystallography Open Database", "space_group": "P-1", "cell": {"a": 6.992, "b": 7.435, "c": 13.135, "alpha": 81.57, "beta": 74.93, "gamma": 86.96}, "sites": [["C", "2i", 0.0399, 0.0389, 0.1231], ["C", "2i", 0.0606, 0.8304, 0.384], ["C", "2i", 0.0828, 0.3356, 0.1668], ["C", "2i", 0.1162, 0.6642, 0.7801], ["C", "2i", 0.1582, 0.9564, 0.8243], ["C", "2i", 0.1605, 0.1824, 0.1178], ["C", "2i", 0.2094, 0.4996, 0.1462], ["C", "2i", 0.238, 0.8084, 0.7747], ["C", "2i", 0.2404, 0.5899, 0.0336], ["C", "2i", 0.2453, 0.4584, 0.3308], ["C", "2i", 0.2622, 0.7517, 0.3858], ["C", "2i", 0.2797, 0.5592, 0.2214], ["C", "2i", 0.3459, 0.8147, 0.4687], ["C", "2i", 0.4015, 0.7251, 0.1997], ["H", "2i", 0.0152, 0.7848, 0.3281], ["H", "2i", 0.0327, 0.2055, 0.5469], ["H", "2i", 0.0676, 0.9633, 0.3696], ["H", "2i", 0.0938, 0.9355, 0.0901], ["H", "2i", 0.1118, 0.6255, 0.0194], ["H", "2i", 0.2401, 0.0555, 0.8223], ["H", "2i", 0.2557, 0.7821, 0.5392], ["H", "2i", 0.2966, 0.1777, 0.081], ["H", "2i", 0.3085, 0.5051, 0.9849], ["H", "2i", 0.3211, 0.6982, 0.0228], ["H", "2i", 0.3611, 0.9469, 0.454], ["H", "2i", 0.374, 0.8054, 0.7374], ["H", "2i", 0.4754, 0.756, 0.4669], ["O", "2i", 0.2183, 0.298, 0.3536], ["O", "2i", 0.2575, 0.5561, 0.4079], ["O", "2i", 0.4033, 0.8051, 0.2853], ["O", "2i", 0.4964, 0.2119, 0.8853], ["Cl", "2i", 0.2216, 0.4756, 0.7214]]}}, "measured": ["Measured at 180 K: a = 6.992 Å, b = 7.435 Å, c = 13.135 Å, α = 81.57°, β = 74.93° and γ = 86.96° (Journal of Organic Chemistry, 2009; COD 4025027). The relaxed volume is 6.3% smaller. In the measured cell, the relaxed fractional coordinates put every atom but H within 0.12 Å of its measured place, and every H within 0.26 Å. A measured place of H is often rough, above all where it was found with X-rays, which hardly see H and put it too near the atom that it is bonded to."], "notes_on_the_results": {"notes": ["DFT reaches this structure both by itself and after a learned potential has taken the relaxation's first steps. No distortion of lower symmetry was looked for, except any that an order of spins or orbitals brings, so the crystal may be unstable against one.", "Its volume ends 6% smaller than in the measured structure from which it began. The calculation leaves out thermal and zero-point expansion.", "The strongest bonds, judged by their lengths, form separate C₁₄H₁₃O₄Cl groups, and the shortest contact between those is H–H at 2.26 Å. Between atoms other than H it is O–Cl at 3.18 Å.", "No moments survive from a start with parallel spins.", "The band gap is indirect, from the zone-boundary point k = (0, 0, 0.5) to the zone-boundary point k = (0.5, 0.5, 0.5). The least direct gap lies at the zone-boundary point k = (0, 0, 0.5). Here k is in the reciprocal axes of the conventional cell."]}, "run_times": {"relaxation_and_ground_state": ["The learned potential PET-MAD, first guess at the structure, which DFT may not use (64 atoms): 62 s on 4 vCPUs (AMD EPYC).", "r²SCAN+rVV10 single point, 2 runs (64 atoms, 18 k-points, spin-polarised): 14 to 15 s each on 16 vCPUs (AMD EPYC).", "r²SCAN+rVV10 relaxation, 5 runs (64 atoms): from 14 s (24 k-points, 2 steps) to 32 s (18 k-points, 12 steps) on 16 vCPUs, summing to 1.9 min.", "r²SCAN+rVV10 single point with band energies, 2 runs (64 atoms, 24 k-points): 16 s (bands at 30 k-points) and 26 s (bands at 95 k-points) on 16 vCPUs (AMD EPYC).", "Together these used 53 vCPU-minutes."]}}